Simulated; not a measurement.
{"formula": "MgH2", "space_group": "P4_2/mnm", "property": "an error bar on a formation energy", "method": {"name": "BEEF-vdW's ensemble, starting from the crystal as relaxed in r²SCAN", "program": "VASP 6.6.1", "settings": {"compare": "elements"}, "run_in": "BEEF-vdW", "as_run": ["Energies in BEEF-vdW, by VASP. Each spread is one standard deviation over its ensemble of functionals, with the structures and densities held.", "The crystal was relaxed again in BEEF-vdW, and its volume grew by 3.6%."], "by_quantity": ["formation energy: BEEF-vdW, with its ensemble's spread"], "in_general": "The crystal, its elements and competing phases are relaxed in BEEF-vdW, a trained functional with an ensemble of variants (Wellendorff et al., 2012). Of our 124 nonmagnetic compounds, 65% had a measured enthalpy within one spread. BEEF-vdW's formation enthalpies were 0.18 eV per atom too shallow for insulators, 0.12 for carbides, nitrides and borides, and about right for intermetallics. The spread misses errors that all variants share, as in NiO. VASP gives the energies, their parts, forces and stresses, and ASE makes the ensemble's members from the parts. Our own scripts step the structures to their minima, take differences between phases, and work out the members' spread and shares."}, "notes": ["Energies in BEEF-vdW, by VASP. Each spread is one standard deviation over its ensemble of functionals, with the structures and densities held.", "It wasn't set against any competing phase."], "structure": {"cell": {"a": 4.484, "c": 2.997}, "sites": [["Mg", "2a", 0, 0, 0], ["H", "4f", 0.3047, 0.3047, 0]], "relaxed_in": "r²SCAN", "starting_structure": "a measured one from the Crystallography Open Database"}, "values": {"formation_energy_in_BEEF-vdW_in_eV_per_atom": -0.2, "spread_of_the_formation_energy_over_BEEF-vdW's_ensemble_in_eV_per_atom": 0.168}, "notes_on_the_results": {"notes": ["The crystal was relaxed again in BEEF-vdW, and its volume grew by 3.6%.", "Formation energy: −0.200 eV per atom, with a spread of 0.168, from hcp Mg (space group P6_3/mmc) and H₂ molecules."], "on_the_method": {"uncertainty_of_the_calculation": {"formation energy": "0.17 eV per atom"}}}, "run_times": {"this_calculation": ["VASP, BEEF-vdW single point, 2 runs (6 atoms): 11 s (72 k-points, light settings) and 25 s (300 k-points) on 16 vCPUs.", "The learned potential PET-OMat, finite-difference Hessian to precondition DFT's relaxation (6 atoms): 8 s on 4 vCPUs (Intel Xeon).", "VASP, BEEF-vdW relaxation (6 atoms, 72 k-points, 3 steps): 17 s on 16 vCPUs (Intel Xeon).", "VASP, BEEF-vdW single point with its error ensemble, 3 runs: from 26 s (2 atoms, 3,179 k-points) to 2.4 min (2 atoms, 1 k-point) on 16 vCPUs (AMD EPYC), summing to 4.0 min.", "Together these used 78 vCPU-minutes."]}}